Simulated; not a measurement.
{"title": "HCl breaking the last Si–O back bond of (*O)SiF₃, on amorphous Si₂N₂O with 1.7 NH₂, 3.4 OH and 3.4 NH per nm² (after 2 HF), at site 1", "sort": "cleavage of the last back bond", "process": "chemical etching, by neutral molecules or atoms in a vacuum, with no ions, light or solvent", "equation": "(*O)SiF₃ + HCl(g) → *OH + SiClF₃(g)", "notation": "A star marks an atom that is bound to the rest of the solid, a dot a dangling bond, and (g) one molecule or atom in the gas.", "surface": "amorphous Si₂N₂O with 1.7 NH₂, 3.4 OH and 3.4 NH per nm². On the reacting Si atom, F took the place of OH. The surface had already been through (*NH)₂(*O)SiF + HF(g) → (*NH)(*O)SiF₂ + *NH₂. Then came (*NH)(*O)SiF₂ + HF(g) → (*O)SiF₃···*NH₂. Each earlier step gave the lowest such product that a search found, whatever its barrier. The reacting atom also has a dative bond to *NH₂, which the step's equation leaves out. The values are those of this slab's site 1 alone, and a glass's other sites can differ widely, even with the same formula.", "molecules": ["HCl, hydrogen chloride"], "series": [{"series": "A molecule breaks one of a surface atom's bonds (the proton's relay: none; the surface: amorphous Si₂N₂O with 1.7 NH₂, 3.4 OH and 3.4 NH per nm²; the site: 1; the bond: to *O (a back bond); the atom's end groups: F₃; the atom's bonds to the solid: 1; the earlier steps: 2 × HF)", "what_changes": "the etchant", "here": "HCl"}, {"series": "A molecule breaks one of a surface atom's bonds (the etchant: HCl; the proton's relay: none; the atom's end groups: F₃; the atom's bonds to the solid: 1; the earlier steps: 2 × HF; the kind of bond: one to the solid)", "what_changes": "the surface and its site", "here": "amorphous Si₂N₂O with 1.7 NH₂, 3.4 OH and 3.4 NH per nm²; site 1; (*O)SiF₃; bond to *O (a back bond)"}, {"series": "A molecule breaks one of a surface atom's bonds (the etchant: HCl; the proton's relay: none; the surface: amorphous Si₂N₂O with 1.7 NH₂, 3.4 OH and 3.4 NH per nm²; the site: 1; the atom's end groups at first: F; the kind of bond: one to the solid; the earlier steps' gas: HF)", "what_changes": "the number of earlier steps on that atom, and where an atom has unlike bonds the one that breaks", "here": "2, (*O)SiF₃, bond to *O (a back bond)"}], "method": {"slab": "The slab was cut from a glass that learned NEP potentials quenched from the melt, and that r²SCAN+rVV10 relaxed to zero stress. Its lower part is held, and the cut bonds there are capped with H. The learned PET-MAD-S 1.6 annealed both the glass and the slab's top, and r²SCAN+rVV10 then chose among several forms. For this record DFT relaxed all but the 43 held atoms of the slab's 118 (Si₃₅N₃₈H₂₅O₁₇F₃), in a periodic cell of 10.92 by 10.79 Å at 90° (1.18 nm²) that is 27.5 Å high. The cell's sides and the held atoms' places were set beforehand, with our DFT code, another plane-wave PAW code.", "dft": "Plane-wave PAW DFT in VASP 6.6.1, with a cutoff of 500 eV, the Γ point alone, Gaussian smearing of 0.01 eV and a dipole correction. Each gas is one molecule in a box, at the same cutoff. The PAW datasets are VASP's Cl_h, F_GW_new, H_GW, N_GW_new, O_GW_new and Si, whose projectors are applied in real space on slabs. Structures were converged on r²SCAN+rVV10's own forces, to 0.03 eV/Å unless a doubt says otherwise, by our optimiser, in which a learned potential only chooses the next point. Each energy is then a single point from a fresh start, with its total moment held at a whole number. Where a closed shell on a slab had orbitals that polarise easily, or a narrow gap, a start with opposed moments was tried too, and a triplet if that won, if the gap was narrow or, in r²SCAN+rVV10, if one atom had filled and empty levels close together. A molecule with a small gap was tried at other total moments. Other methods began from r²SCAN+rVV10's moments, and on a slab kept an open shell's total. The lowest state is given, and that search can miss a lower one. The values in HSE06-D3(BJ), rev-vdW-DF2 and RPBE are such single points on r²SCAN+rVV10's structures, and not those methods' own minima or saddles. RPBE has no dispersion term, so can put a state that dispersion binds, as it does a large adsorbed molecule, far too high. Short launches in RPBE start each run, seed its spins, and print the charges of r²SCAN+rVV10's orbitals, which they then hold still. Their energies and forces, of which VASP can warn, aren't used. HSE06's exact exchange is on VASP's coarser grid (PRECFOCK = Fast), which by an estimate puts about 1% of such cases off by 0.02 to 0.05 eV, or over 10% of a small value.", "search": "Paths were searched with the potential PET-MAD (PET-MAD-S 1.6, learned from r²SCAN without spin), with D3(BJ) added. From 1 choice of reacting atoms it relaxed 184 poses with the bonds half made, tried to climb from 13 of them to saddles, and drove the bonds from 16 other starts, and found 5 paths, repeats included. 4 of the lowest paths were then tried in DFT. Each saddle has a negative curvature in DFT, and was followed down on both sides. A lower path, or another reaction altogether, may exist. Any barrier between the gas and the path's start wasn't searched for in DFT. Beside those counts, a second search from 28 new starts, with another learned potential, offered DFT one further path. The lowest product was also sought by a second search, from new starts. Adsorbed forms were then sought again, by 226 relaxations on PET-MAD, this time also keeping those in which a proton passes to a base. Some began on the nearby NH₂ groups, which was only tried for hydrogen halides. DFT relaxed 2 of the new forms, which gave the adsorbed complex. ", "zero_point_terms": "They are harmonic, from the vibrations of 13 atoms at and around the reacting bonds, with all the others held. DFT's are from central differences of 0.03 Å, which soften the turning of an X–H, so that a free H₂'s or HF's reads up to about 200i cm⁻¹. "}, "known_errors": ["Where 17 saddles from the same search were set against experiments, mostly for small molecules on silicon and metals, r²SCAN+rVV10's energy from the gas was off by 0.38 eV on average (70% of their mean size), and too low in 16. Against seven measured activation energies of eliminations from silanes, halodisilanes and germanes in the gas, r²SCAN+rVV10 with zero-point terms was off by 0.18 eV on average (8%), and missed our mark on the changes between like reactions (0.28 eV off, or about 100% of their mean size). On those molecules ωB97M-V (7%) and CCSD(T) (5%) met our marks. The highest step of one atom's removal didn't predict the measured activation energies of eight whole etches of Si and SiO₂, and missed our mark. Three of those, all by halogens or their atoms, had a stage for which no path to a stable product was found, and the other five were off by 0.8 eV on average (about 80%). These checks, and any counts of repeated searches, are from calculations in our DFT code, another code. The quickest 26 of 28 steps that were searched afresh in both codes had the same sort of outcome, though in one a search found only a part of the path. Their r²SCAN+rVV10 barriers and other energies differed by a mean 0.018 eV (under 2%), and by at most 0.05 eV but for two reaction energies (0.13 and 0.28 eV), whose searches probably found different products. The other 2 weren't compared.", "In a random 44 steps with a whole barrier, a harder search from another seed moved that by a mean 0.04 eV (3%), and lowered no highest saddle by over 0.05 eV, but in two it found only a barrier 0.3 or 0.5 eV (5 or 48%) higher. Of eight with a partial or stray path, it lowered one by 1.05 eV (75% of those barriers' mean). Of 11 with no barrier, it gave a saddle in one. ", "Energies are electronic ones, extrapolated to no smearing, with no zero-point, thermal or entropy terms and no spin–orbit coupling. They hold for this slab and coverage, and the slab's size wasn't varied for this case.", "A lower adsorbed form may still lie nearby. ", "A surface that earlier steps prepared may not be in its lowest form. "], "doubts": ["This is one patch of 1.2 nm² of one glass, whose sites differ from each other and from other patches'. Its top has tetrahedra that share an edge, which may be unusually reactive.", "Some of these results are doubtful; see the notes after them."], "reacting_bonds": {"mechanism_searched": "The reacting Si atom gains Cl, and the O atom from which it parts gains H.", "site_and_mechanism": "directly", "bonds_to_form": ["Si82–Cl119", "O69–H120"], "bonds_to_break": ["Cl119–H120", "Si82–O69"], "bonds_free_to_break_or_stay": ["Si82–N85"]}, "outcome": "4 saddles were found on the path. On the way other bonds change, and later change back (in intermediate 1, N77–H120 formed; in intermediate 3, O69–H99 formed, and N85–H99 parted; in saddle 3, Si64–H120 formed). A proton is held on the way by the surface's own N, so the surface helps this path as a base or a relay would. The proton first goes to an N of the network, and the highest saddle is its shift from there to the O, after the bond has parted. The Si–H contact in that saddle isn't a bond. ", "values": [{"quantity": "barrier", "definition": "The energy of saddle 3 less that of the adsorbed complex. It's the path's largest rise from a minimum to a later saddle. The path itself starts 0.61 eV above the latter, and no barrier between those two was calculated. Each method takes its own largest such value, among the sound states that it calculated, so in RPBE it's from the adsorbed complex to saddle 1.", "eV": {"r²SCAN+rVV10": 2.34, "HSE06-D3(BJ)": 2.33, "rev-vdW-DF2": 2.12, "RPBE": 2.04}, "agreement": "The slab's 3 methods with dispersion span 0.22 eV, or 9% of r²SCAN+rVV10's value.", "zero_point_term_to_add_eV": {"r²SCAN+rVV10": -0.21}}, {"quantity": "saddle's energy from the gas", "definition": "The energy of saddle 3 less that of the reactants apart. It's negative where the saddle lies below the gas's level. Each method takes its own largest such value, among the sound states that it calculated, so in RPBE it's from the reactants apart to saddle 1.", "eV": {"r²SCAN+rVV10": 1.37, "HSE06-D3(BJ)": 1.37, "rev-vdW-DF2": 1.23, "RPBE": 1.58}, "agreement": "The slab's 3 methods with dispersion agree on the sign, and span 0.14 eV, or 10% of r²SCAN+rVV10's value. RPBE, without dispersion, has the same sign as r²SCAN+rVV10.", "zero_point_term_to_add_eV": {"r²SCAN+rVV10": -0.02}}, {"quantity": "reverse barrier", "definition": "The energy of saddle 3 less that of intermediate 5. It's the largest such rise on the way back from the path's end. Each method takes its own largest such value, among the sound states that it calculated, so in RPBE it's from the path's end to saddle 1.", "eV": {"r²SCAN+rVV10": 1.97, "HSE06-D3(BJ)": 2.0, "rev-vdW-DF2": 1.82, "RPBE": 2.51}, "agreement": "The slab's 3 methods with dispersion span 0.18 eV, or 9% of r²SCAN+rVV10's value.", "zero_point_term_to_add_eV": {"r²SCAN+rVV10": -0.17}}, {"quantity": "largest rise", "definition": "Each method's own largest rise from one state to a later one, between the reactants and the products, among the states that it calculated. In r²SCAN+rVV10 it's from the adsorbed complex to saddle 3.", "eV": {"r²SCAN+rVV10": 2.34, "HSE06-D3(BJ)": 2.33, "rev-vdW-DF2": 2.12, "RPBE": 2.04}, "agreement": "The slab's 3 methods with dispersion span 0.22 eV, or 9% of r²SCAN+rVV10's value.", "zero_point_term_to_add_eV": {"r²SCAN+rVV10": -0.21}}, {"quantity": "adsorption energy", "definition": "The energy of the adsorbed complex less that of the reactants apart. It's negative where the gas binds, and includes a proton's move to a base. Only places near the reacting sites were searched.", "eV": {"r²SCAN+rVV10": -0.97, "HSE06-D3(BJ)": -0.96, "rev-vdW-DF2": -0.89, "RPBE": -0.46}, "agreement": "The slab's 3 methods with dispersion agree on the sign, and span 0.08 eV, or 8% of r²SCAN+rVV10's value. RPBE, without dispersion, has the same sign as r²SCAN+rVV10.", "zero_point_term_to_add_eV": {"r²SCAN+rVV10": 0.19}}, {"quantity": "reaction energy", "definition": "The energy of the products apart less that of the reactants apart. It's negative where the step releases energy. The surface after was relaxed from this path's end, and may not be in its lowest form.", "eV": {"r²SCAN+rVV10": -0.1, "HSE06-D3(BJ)": -0.1, "rev-vdW-DF2": -0.18, "RPBE": -1.08}, "agreement": "The slab's 3 methods with dispersion agree on the sign, and span 0.08 eV. RPBE, without dispersion, has the same sign as r²SCAN+rVV10.", "zero_point_term_to_add_eV": {"r²SCAN+rVV10": 0.08}}, {"quantity": "reaction energy before anything leaves", "definition": "The energy of the path's end less that of the reactants apart.", "eV": {"r²SCAN+rVV10": -0.45, "HSE06-D3(BJ)": -0.49, "rev-vdW-DF2": -0.47, "RPBE": -0.93}, "agreement": "The slab's 3 methods with dispersion agree on the sign, and span 0.04 eV, or 9% of r²SCAN+rVV10's value. RPBE, without dispersion, has the same sign as r²SCAN+rVV10.", "zero_point_term_to_add_eV": {"r²SCAN+rVV10": 0.1}}, {"quantity": "desorption energy of what leaves", "definition": "The energy of the products apart less that of the path's end. It includes the surface's relaxation afterwards, and no barrier to it was searched for.", "eV": {"r²SCAN+rVV10": 0.35, "HSE06-D3(BJ)": 0.39, "rev-vdW-DF2": 0.29, "RPBE": -0.15}, "agreement": "The slab's 3 methods with dispersion agree on the sign, and span 0.10 eV, or 29% of r²SCAN+rVV10's value. RPBE, without dispersion, has the opposite sign to r²SCAN+rVV10.", "zero_point_term_to_add_eV": {"r²SCAN+rVV10": -0.02}}], "rate_constants": {"about": "log₁₀ of rates in s⁻¹ over one saddle at one site, by harmonic transition-state theory. Each takes its method's energies, and r²SCAN+rVV10's quantum vibrations of the atoms that the zero-point terms cover, with those under 50 cm⁻¹ raised to that. The spread is that of the methods with dispersion. It isn't the whole error, since tunnelling, other paths, anharmonic motion and the other atoms' entropy are left out. None is given where a barrier is too low for the theory, or from a molecule that the method binds by under 3kT. They haven't been checked against measurements, and aren't rates of growth or etching.", "tables": [{"of": "From the gas over saddle 3. It's for a free site and an ideal gas at 1 Torr, and holds while adsorbed molecules mostly desorb again. None is given where they would mostly fill the site. In RPBE another of the path's rises is larger, so there the step can be slower than this.", "rates": [{"celsius": 250, "log10_per_second": {"r²SCAN+rVV10": -9.5, "HSE06-D3(BJ)": -9.5, "rev-vdW-DF2": -8.1, "RPBE": -8.2}, "spread_in_decades": 1.4}, {"celsius": 600, "log10_per_second": {"r²SCAN+rVV10": -4.1, "HSE06-D3(BJ)": -4.1, "rev-vdW-DF2": -3.3, "RPBE": -3.4}, "spread_in_decades": 0.8}]}, {"of": "From the adsorbed complex over saddle 3. In RPBE another of the path's rises is larger, so there the step can be slower than this. ", "rates": [{"celsius": 25, "log10_per_second": {"r²SCAN+rVV10": -22.3, "HSE06-D3(BJ)": -22.2, "rev-vdW-DF2": -18.7, "RPBE": -11.5}, "spread_in_decades": 3.6}, {"celsius": 250, "log10_per_second": {"r²SCAN+rVV10": -6.5, "HSE06-D3(BJ)": -6.4, "rev-vdW-DF2": -4.4, "RPBE": -0.3}, "spread_in_decades": 2.1}, {"celsius": 600, "log10_per_second": {"r²SCAN+rVV10": 2.0, "HSE06-D3(BJ)": 2.1, "rev-vdW-DF2": 3.3, "RPBE": 5.7}, "spread_in_decades": 1.3}]}, {"of": "Backwards from intermediate 5 over saddle 3. The molecule can desorb instead, so this doesn't rank gases by how readily they react.", "rates": [{"celsius": 25, "log10_per_second": {"r²SCAN+rVV10": -17.9, "HSE06-D3(BJ)": -18.4, "rev-vdW-DF2": -15.4, "RPBE": null}, "spread_in_decades": 3.0}, {"celsius": 250, "log10_per_second": {"r²SCAN+rVV10": -4.8, "HSE06-D3(BJ)": -5.1, "rev-vdW-DF2": -3.3, "RPBE": null}, "spread_in_decades": 1.8}, {"celsius": 600, "log10_per_second": {"r²SCAN+rVV10": 2.2, "HSE06-D3(BJ)": 2.0, "rev-vdW-DF2": 3.0, "RPBE": null}, "spread_in_decades": 1.0}]}]}, "notes": ["In the adsorbed complex a proton is already shared or has passed to a base, and no other bond has changed. That is the lowest state found before the highest saddle.", "Where two minima follow each other on the path, the saddle between them wasn't located. They can differ in conformation or in bonding.", "No saddle was located between intermediate 2 and intermediate 3. But a chain of 20 DFT points joins them, in steps of at most 0.45 Å for an atom and 0.15 Å for a bond, and in r²SCAN+rVV10 its top lies at +0.86 eV, against +1.37 eV for saddle 3.", "A separate search over sites and conformers found no product of this equation alone that lies more than 0.05 eV below this path's."], "states": {"about": "All of these are r²SCAN+rVV10's, unless a key names another method. An atom's number is its place in the cell, and a bonded neighbour is any atom within about 1.3 times the sum of the covalent radii, which at a saddle can be a mere contact. Energies count from the surface before the step, with any arriving gas far away. An imaginary wavenumber is from DFT's curvature along a direction that the optimiser's model gave, so its size is roughly a lower limit. Stiff vibrations are the harmonic ones above 1300 cm⁻¹, of the atoms around the reacting bonds alone. A slab's gap and edges are those of the whole thin slab at its k-points, surface states and underside included, so they aren't the material's own. Where a molecule has no bound empty level, its LUMO is a state of its box. The dipole is the whole cell's, and is positive where its positive end is on top. Bader's charges are from VASP's smooth valence density, in basins that critic2 found, and in tests lay up to 0.23 e from those of our DFT code (about 6% of Si's, and 10% of H's). ", "in_order": [{"state": "the surface before the step", "is": "a minimum", "lengths_Å": {"Si82–O69": 1.69, "Si82–N85": 1.88}, "stiff_vibrations_per_cm": [1437, 1597, 2079, 3444], "bonded_neighbours_Å": {"O69": "Si64 1.62, Si82 1.69", "Si82": "F115 1.60, F114 1.65, F117 1.65, O69 1.69, N85 1.88", "N85": "H118 1.02, H99 1.11, Si73 1.77, Si82 1.88"}, "bader_charges_e": {"O69": -1.62, "Si82": 3.27, "N85": -1.79}, "gap_eV": {"r²SCAN+rVV10": 4.47, "HSE06-D3(BJ)": 5.28}, "band_edges_from_the_vacuum_eV": {"r²SCAN+rVV10": {"highest_filled": -5.82, "lowest_empty": -1.35}, "HSE06-D3(BJ)": {"highest_filled": -6.49, "lowest_empty": -1.2}}, "dipole_e_Å": -0.26, "angles_deg": {"Si82–O69–Si64": 126}}, {"state": "the arriving gas", "is": "a molecule of HCl", "lengths_Å": {"Cl119–H120": 1.28}, "stiff_vibrations_per_cm": [2979], "bonded_neighbours_Å": {"Cl119": "H120 1.28", "H120": "Cl119 1.28"}, "bader_charges_e": {"Cl119": -0.3, "H120": 0.3}, "homo_lumo_gap_eV": {"r²SCAN+rVV10": 7.79, "HSE06-D3(BJ)": 8.3}}, {"state": "the adsorbed complex", "is": "a minimum off the path, the lowest that was found before the step's heavy atoms react, which may lie at another site", "energy_eV": -0.97, "lengths_Å": {"Cl119–H120": 3.35, "H120–N111": 1.02, "Cl119–H113": 1.86}, "stiff_vibrations_per_cm": [1448, 1597, 2088, 3321, 3437], "bonded_neighbours_Å": {"N111": "H112 1.02, H120 1.02, H113 1.09, Si84 1.81", "H113": "N111 1.09", "Cl119": "none", "H120": "N111 1.02"}, "bader_charges_e": {"N111": -1.55, "H113": 0.54, "Cl119": -0.74, "H120": 0.52, "sum over the atoms from the gas": -0.21}, "gap_eV": {"r²SCAN+rVV10": 4.5, "HSE06-D3(BJ)": 5.29}, "dipole_e_Å": -0.69, "other_bonds_since_the_reactants": "N111–H120 formed"}, {"state": "the path's start", "is": "a minimum", "energy_eV": -0.36, "lengths_Å": {"Si82–Cl119": 4.6, "O69–H120": 4.16, "Cl119–H120": 1.29, "Si82–O69": 1.69, "Si82–N85": 1.88}}, {"state": "saddle 1", "is": "a saddle", "energy_eV": 0.83, "lengths_Å": {"Si82–Cl119": 2.96, "O69–H120": 2.74, "Cl119–H120": 1.46, "Si82–O69": 1.72, "Si82–N85": 1.94}, "angles_deg": {"H120–Cl119–Si82": 70, "O69–Si82–Cl119": 88, "N85–Si82–Cl119": 97, "Cl119–H120–O69": 103, "Si82–O69–H120": 74}, "imaginary_wavenumber_per_cm": 378, "stiff_vibrations_per_cm": [1362, 1592, 2371, 3425], "bonded_neighbours_Å": {"O69": "Si64 1.61, Si82 1.72", "Si82": "F117 1.61, F115 1.63, F114 1.65, O69 1.72, N85 1.94", "N85": "H118 1.02, H99 1.09, Si73 1.79, Si82 1.94", "Cl119": "H120 1.46", "H120": "Cl119 1.46"}, "bader_charges_e": {"O69": -1.62, "Si82": 3.25, "N85": -1.77, "Cl119": -0.55, "H120": 0.42}, "gap_eV": {"r²SCAN+rVV10": 4.46, "HSE06-D3(BJ)": 5.25}, "dipole_e_Å": -0.61}, {"state": "intermediate 1", "is": "a minimum", "energy_eV": 0.41, "lengths_Å": {"Si82–Cl119": 2.32, "O69–H120": 2.59, "Cl119–H120": 2.05, "Si82–O69": 1.8, "Si82–N85": 1.97}, "other_bonds_since_the_reactants": "N77–H120 formed"}, {"state": "saddle 2", "is": "a saddle", "energy_eV": 0.94, "lengths_Å": {"Si82–Cl119": 2.23, "O69–H120": 2.78, "Cl119–H120": 2.1, "Si82–O69": 2.69, "Si82–N85": 1.86}, "angles_deg": {"H120–Cl119–Si82": 85, "O69–Si82–Cl119": 86, "N85–Si82–Cl119": 93, "Cl119–H120–O69": 86, "Si82–O69–H120": 65}, "stiff_vibrations_per_cm": [1429, 1585, 2100, 3077, 3361], "bonded_neighbours_Å": {"O69": "Si64 1.55", "Si82": "F115 1.61, F114 1.63, F117 1.64, N85 1.86, Cl119 2.23", "N85": "H118 1.03, H99 1.11, Si73 1.83, Si82 1.86", "Cl119": "Si82 2.23", "H120": "N77 1.04"}, "bader_charges_e": {"O69": -1.54, "Si82": 3.19, "N85": -1.79, "Cl119": -0.74, "H120": 0.51}, "gap_eV": {"r²SCAN+rVV10": 4.48, "HSE06-D3(BJ)": 5.28}, "dipole_e_Å": -0.54, "other_bonds_since_the_reactants": "N77–H120 formed"}, {"state": "intermediate 2", "is": "a minimum", "energy_eV": 0.85, "lengths_Å": {"Si82–Cl119": 2.26, "O69–H120": 2.9, "Cl119–H120": 2.07, "Si82–O69": 3.32, "Si82–N85": 1.83}, "other_bonds_since_the_reactants": "N77–H120 formed"}, {"state": "intermediate 3", "is": "a minimum", "energy_eV": -0.32, "lengths_Å": {"Si82–Cl119": 2.56, "O69–H120": 2.94, "Cl119–H120": 1.93, "Si82–O69": 3.75, "Si82–N85": 1.72}, "other_bonds_since_the_reactants": "O69–H99 and N77–H120 formed, and N85–H99 parted"}, {"state": "saddle 3", "is": "a saddle", "energy_eV": 1.37, "lengths_Å": {"Si82–Cl119": 2.25, "O69–H120": 1.37, "Cl119–H120": 2.57, "Si82–O69": 3.59, "Si82–N85": 1.82}, "angles_deg": {"H120–Cl119–Si82": 101, "O69–Si82–Cl119": 63, "N85–Si82–Cl119": 88, "Cl119–H120–O69": 108, "Si82–O69–H120": 85}, "imaginary_wavenumber_per_cm": 1590, "stiff_vibrations_per_cm": [1376, 1554, 1766, 2555, 2698], "bonded_neighbours_Å": {"O69": "Si64 1.57", "Si82": "F115 1.59, F114 1.61, F117 1.68, N85 1.82, Cl119 2.25", "N85": "H99 1.07, H118 1.07, Si73 1.77, Si82 1.82", "Cl119": "Si82 2.25", "H120": "N77 1.35, Si64 1.75"}, "bader_charges_e": {"O69": -1.46, "Si82": 3.21, "N85": -1.91, "Cl119": -0.77, "H120": 0.52}, "gap_eV": {"r²SCAN+rVV10": 4.48, "HSE06-D3(BJ)": 5.28}, "dipole_e_Å": -0.85, "other_bonds_since_the_reactants": "Si64–H120 and N77–H120 formed"}, {"state": "intermediate 4", "is": "a minimum", "energy_eV": -0.41, "lengths_Å": {"Si82–Cl119": 2.21, "O69–H120": 0.97, "Cl119–H120": 4.48, "Si82–O69": 3.96, "Si82–N85": 1.85}}, {"state": "intermediate 5", "is": "a minimum", "energy_eV": -0.59, "lengths_Å": {"Si82–Cl119": 2.1, "O69–H120": 0.97, "Cl119–H120": 4.32, "Si82–O69": 4.34, "Si82–N85": 1.97}, "stiff_vibrations_per_cm": [1560, 3165, 3420, 3586], "bonded_neighbours_Å": {"O69": "H120 0.97, Si64 1.62", "Si82": "F115 1.61, F114 1.61, F117 1.63, N85 1.97, Cl119 2.10", "N85": "H99 1.02, H118 1.04, Si73 1.77, Si82 1.97", "Cl119": "Si82 2.10", "H120": "O69 0.97"}, "bader_charges_e": {"O69": -1.48, "Si82": 3.2, "N85": -1.77, "Cl119": -0.77, "H120": 0.67}, "gap_eV": {"r²SCAN+rVV10": 4.45, "HSE06-D3(BJ)": 5.25}, "dipole_e_Å": -0.94}, {"state": "saddle 4", "is": "a saddle", "energy_eV": -0.31, "lengths_Å": {"Si82–Cl119": 2.03, "O69–H120": 0.97, "Cl119–H120": 4.68, "Si82–O69": 4.98, "Si82–N85": 2.58}, "angles_deg": {"H120–Cl119–Si82": 100, "O69–Si82–Cl119": 59, "N85–Si82–Cl119": 82, "Cl119–H120–O69": 62, "Si82–O69–H120": 111}, "stiff_vibrations_per_cm": [1618, 3368, 3464, 3579], "bonded_neighbours_Å": {"O69": "H120 0.97, Si64 1.62", "Si82": "F115 1.57, F117 1.58, F114 1.59, Cl119 2.03", "N85": "H118 1.02, H99 1.02, Si73 1.73", "Cl119": "Si82 2.03", "H120": "O69 0.97"}, "bader_charges_e": {"O69": -1.47, "Si82": 3.19, "N85": -1.69, "Cl119": -0.75, "H120": 0.66}, "gap_eV": {"r²SCAN+rVV10": 4.44, "HSE06-D3(BJ)": 5.26}, "dipole_e_Å": -0.55}, {"state": "the path's end", "is": "a minimum", "energy_eV": -0.45, "lengths_Å": {"Si82–Cl119": 1.99, "O69–H120": 0.97, "Cl119–H120": 5.26, "Si82–O69": 5.87, "Si82–N85": 3.52}, "stiff_vibrations_per_cm": [1547, 3463, 3587, 3641], "bonded_neighbours_Å": {"O69": "H120 0.97, Si64 1.62", "Si82": "F114 1.57, F115 1.57, F117 1.57, Cl119 1.99", "N85": "H118 1.01, H99 1.01, Si73 1.71", "Cl119": "Si82 1.99", "H120": "O69 0.97"}, "bader_charges_e": {"O69": -1.49, "Si82": 3.21, "N85": -1.7, "Cl119": -0.73, "H120": 0.68}, "gap_eV": {"r²SCAN+rVV10": 4.29, "HSE06-D3(BJ)": 4.99}, "dipole_e_Å": -0.12}, {"state": "the surface after the step", "is": "a minimum", "lengths_Å": {"O69–H120": 0.97}, "stiff_vibrations_per_cm": [1537, 3495, 3620, 3645], "bonded_neighbours_Å": {"O69": "H120 0.97, Si64 1.62", "N85": "H118 1.01, H99 1.01, Si73 1.71", "H120": "O69 0.97"}, "bader_charges_e": {"O69": -1.49, "N85": -1.69, "H120": 0.68}, "gap_eV": {"r²SCAN+rVV10": 4.38, "HSE06-D3(BJ)": 5.1}, "band_edges_from_the_vacuum_eV": {"r²SCAN+rVV10": {"highest_filled": -5.45, "lowest_empty": -1.07}, "HSE06-D3(BJ)": {"highest_filled": -6.12, "lowest_empty": -1.03}}, "dipole_e_Å": -0.03}, {"state": "the leaving gas", "is": "a molecule of SiClF₃", "lengths_Å": {"Si82–Cl119": 2.0}, "bonded_neighbours_Å": {"Si82": "F115 1.57, F117 1.57, F114 1.57, Cl119 2.00", "Cl119": "Si82 2.00"}, "bader_charges_e": {"Si82": 3.22, "Cl119": -0.74}, "homo_lumo_gap_eV": {"r²SCAN+rVV10": 8.68, "HSE06-D3(BJ)": 9.21}}]}, "structures": {"about": "Positions in Å of the reacting groups and the atoms that hold them, with the vacuum along +z. The minima and saddles are r²SCAN+rVV10's. The slab is periodic in its plane, so two bonded atoms may be printed a cell apart.", "the path's start": "Si64 3.80 3.43 13.71; O69 3.56 4.90 14.35; Si73 1.37 7.55 14.72; N77 4.47 2.35 14.87; Si82 3.66 5.33 15.98; N85 2.10 6.35 15.80; H99 1.33 5.55 15.68; F114 5.16 4.68 16.18; F115 2.89 4.23 16.89; F117 4.16 6.53 16.99; H118 1.93 6.73 16.73; Cl119 3.45 1.51 18.54; H120 3.25 2.48 17.72", "saddle 1": "Si64 3.81 3.40 13.83; O69 3.67 4.80 14.62; Si73 1.45 7.52 14.71; N77 4.36 2.24 15.03; Si82 3.79 5.32 16.26; N85 2.22 6.38 15.86; H99 1.48 5.59 15.76; F114 4.91 4.19 16.67; F115 3.22 5.40 17.78; F117 4.88 6.49 16.38; H118 1.99 6.79 16.76; Cl119 2.37 2.85 17.04; H120 3.47 2.53 16.13", "saddle 2": "Si64 3.67 3.57 13.67; O69 3.38 4.98 14.25; Si73 1.43 7.47 14.77; N77 4.32 2.41 15.00; Si82 3.36 5.43 16.90; N85 1.94 6.29 16.06; H99 1.22 5.49 15.80; F114 4.73 4.54 16.78; F115 2.99 5.70 18.44; F117 4.28 6.78 16.82; H118 1.51 6.74 16.87; Cl119 2.27 3.49 17.06; H120 3.81 2.74 15.84", "saddle 3": "Si64 3.70 3.41 13.53; O69 3.61 4.73 14.38; Si73 1.35 7.61 14.78; N77 4.35 2.48 14.94; Si82 3.02 6.64 17.36; N85 2.24 6.43 15.73; H99 2.93 5.88 15.12; F114 4.62 6.62 17.45; F115 2.08 6.75 18.64; F117 3.05 8.31 17.15; H118 1.51 5.65 15.80; Cl119 3.05 4.40 17.56; H120 3.90 3.71 15.24", "saddle 4": "Si64 3.75 3.41 13.63; O69 3.63 5.00 13.89; Si73 1.38 7.59 14.79; N77 4.39 2.44 14.91; Si82 3.05 7.56 18.13; N85 2.41 6.64 15.81; H99 3.09 6.11 15.26; F114 3.33 8.14 19.58; F115 1.69 6.80 18.35; F117 3.00 8.90 17.29; H118 1.85 5.91 16.23; Cl119 4.69 6.39 17.84; H120 4.22 5.47 13.27", "the path's end": "Si64 3.74 3.41 13.63; O69 3.57 4.99 13.93; Si73 1.41 7.60 14.80; N77 4.39 2.44 14.90; Si82 3.57 8.40 18.70; N85 2.44 6.70 15.83; H99 2.84 5.85 15.46; F114 3.80 9.14 20.07; F115 2.26 7.56 18.82; F117 3.38 9.50 17.60; H118 2.07 6.57 16.76; Cl119 5.14 7.23 18.30; H120 4.22 5.51 13.42"}, "notes_on_the_results": {"doubts": ["The path's start lies 0.61 eV above the adsorbed complex. No path up to it was converged, so a higher saddle may lie there.", "The search also met a form of this surface that is 0.3 eV lower in r²SCAN+rVV10, in which the dative NH₂ has passed a proton to a neighbouring NH₂. So the site as described, from which the energies count, is only metastable."]}, "run_times": ["r²SCAN+rVV10 relaxation in VASP, with the learned potential PET-MAD choosing the steps (114 atoms): 455 s on 16 vCPUs (AMD EPYC).", "r²SCAN+rVV10 single point in VASP, after a rough start in RPBE, 37 runs (114 to 120 atoms): 161 to 437 s each on 32 vCPUs (AMD EPYC, Intel Xeon).", "search for the lowest product with the learned potential PET-MAD and D3(BJ), 4 runs (116 to 120 atoms): 310 to 831 s each on 16 vCPUs (AMD EPYC, Intel Xeon).", "r²SCAN+rVV10 relaxation in VASP, with the learned potential PET-MAD choosing the steps, 23 runs (114 to 120 atoms): 132 to 956 s each on 32 vCPUs (AMD EPYC, Intel Xeon).", "r²SCAN+rVV10 relaxation of a molecule in VASP, with the learned potential PET-MAD choosing the steps, 5 runs (2 to 5 atoms): 57 to 207 s each on 8 vCPUs (AMD EPYC, Intel Xeon).", "r²SCAN+rVV10 single point of a molecule in VASP, after a rough start in RPBE, 5 runs (2 to 5 atoms): 78 to 102 s each on 8 vCPUs (AMD EPYC, Intel Xeon).", "relaxations with the learned potential PET-MAD and D3(BJ) (118 atoms): 1,255 s on 8 vCPUs (AMD EPYC).", "search for the step's paths with the learned potential PET-MAD and D3(BJ) (120 atoms): 3,448 s on 16 vCPUs (Intel Xeon).", "starts for a second search with the learned potential PET-MAD and D3(BJ) (120 atoms): 556 s on 8 vCPUs (AMD EPYC).", "searches for saddles and their ends with a learned potential, and not DFT (120 atoms): 80 s on one shared H100.", "single points on a second search's paths with the learned potential PET-MAD and D3(BJ) (120 atoms): 99 s on 4 vCPUs (AMD EPYC).", "r²SCAN+rVV10 search for saddles and their ends in VASP, with the learned potential PET-MAD choosing the steps, 3 runs (120 atoms): 2,395 to 14,842 s each on 32 vCPUs (AMD EPYC).", "first guesses at the step's saddles with the learned potential PET-MAD and D3(BJ) (120 atoms): 473 s on 16 vCPUs (AMD EPYC).", "relaxations with a learned potential, and not DFT (115 atoms): 33 s on one shared H100.", "checks of the proposed structures with the learned potential PET-MAD and D3(BJ) (120 atoms): 64 s on 8 vCPUs (Intel Xeon).", "rev-vdW-DF2 single point in VASP, after a rough start in RPBE, 14 runs (115 to 120 atoms): 92 to 307 s each on 16 vCPUs (AMD EPYC, Intel Xeon).", "RPBE single point in VASP, after a rough start in RPBE, 14 runs (115 to 120 atoms): 115 to 287 s each on 16 vCPUs (AMD EPYC, Intel Xeon).", "HSE06-D3(BJ) single point in VASP, after a rough start in RPBE, 14 runs (115 to 120 atoms): 224 to 869 s each on 32 vCPUs (AMD EPYC, Intel Xeon).", "rev-vdW-DF2 single point of a molecule in VASP, after a rough start in RPBE, 3 runs (2 to 5 atoms): 46 to 48 s each on 8 vCPUs (AMD EPYC).", "RPBE single point of a molecule in VASP, after a rough start in RPBE, 3 runs (2 to 5 atoms): 24 to 26 s each on 8 vCPUs (AMD EPYC).", "HSE06-D3(BJ) single point of a molecule in VASP, after a rough start in RPBE, 3 runs (2 to 5 atoms): 35 to 37 s each on 8 vCPUs (AMD EPYC).", "r²SCAN+rVV10 force constants by finite differences in VASP, 15 runs (115 to 120 atoms): 3,630 to 8,769 s each on 32 vCPUs (AMD EPYC).", "r²SCAN+rVV10 force constants by finite differences in VASP, 3 runs (2 to 5 atoms): 359 to 880 s each on 8 vCPUs (AMD EPYC).", "search for adsorbed complexes with the learned potential PET-MAD and D3(BJ), 4 runs (120 atoms): 483 to 770 s each on 16 vCPUs (AMD EPYC).", "r²SCAN+rVV10 search for a saddle and its ends in VASP, with the learned potential PET-MAD choosing the steps, 3 runs (120 atoms): 631 to 4,425 s each on 32 vCPUs (AMD EPYC, Intel Xeon).", "r²SCAN+rVV10 chain of points between two minima in VASP, with the learned potential PET-MAD choosing the steps (120 atoms): 1,078 s on 32 vCPUs (AMD EPYC)."]}